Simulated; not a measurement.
{"formula": "ZrSiO4", "space_group": "I4_1/amd", "property": "a dopant's or impurity's charge states, levels and formation energy", "of": {"defect": "Re on Si's site"}, "series": ["Guests on Si's site in ZrSiO4 (I4_1/amd)", "Re on Si's site in different crystals"], "results": {"r²SCAN": {"method": {"name": "r²SCAN supercell at one k-point, searched from several starting structures in PBEsol, corrected for its size, and set against HSE06's band edges, with the energies of the states that are stable or nearly so from a larger supercell of 252 atoms", "program": "VASP 6.6.1 for the supercells and the alignment of the band edges, and our DFT code for the host's permittivities, gap in HSE06 and competing phases, with our own scripts for the search, the relaxations and the size correction", "known_error": "As it's run here, against 33 measured levels of 4d and 5d metals on a site (21 in Si or Ge), this method was 0.18 eV off on average, or 14% of the gap (35% at worst), and mostly too high, where guessing mid-gap is 26% off. Any that it didn't find in the gap (5) count as at its edge. That passed our mark. The tests of the method as it's run here weren't blind: the calculation, and our rules for which values count, were refined after results on those cases had been seen, though nothing was fitted to them. Formation energies were checked only for 8 interstitial 3d metals in Si, and were 0.43 eV (16%) from measured ones on average, and mostly too low.", "formation_energies": "They are VASP's, all lowered by 0.47 eV, which is our DFT code's difference from it on single points at a charge of +1, each with its own elements. That is because VASP's PAW files here are lighter. At a charge of −5 the shifted energy still lies about 0.33 eV below our DFT code's. The codes' difference can change with the guest's valence and bonds, so at another charge most of that shift may not apply."}, "values": {"host_band_gap_in_HSE06_eV": 6.45, "stable_charges": [3, 2, 1, 0, -1, -3, -5], "further_charges_may_be_stable": true, "transition_levels": [{"charges": "+3/+2", "above_valence_band_eV": 1.6, "below_conduction_band_eV": 4.85}, {"charges": "+2/+1", "above_valence_band_eV": 2.47, "below_conduction_band_eV": 3.98}, {"charges": "+1/0", "above_valence_band_eV": 3.8, "below_conduction_band_eV": 2.65}, {"charges": "0/-1", "above_valence_band_eV": 5.01, "below_conduction_band_eV": 1.44}, {"charges": "-1/-3", "above_valence_band_eV": 5.44, "below_conduction_band_eV": 1.01}, {"charges": "-3/-5", "above_valence_band_eV": 5.83, "below_conduction_band_eV": 0.62}], "formation_energy_with_fermi_level_at_valence_band_top_eV": {"+3": -4.46, "+2": -2.86, "+1": -0.4, "0": 3.4, "-1": 8.41, "-2": 13.97, "-3": 19.29, "-4": 25.24, "-5": 30.96}, "formation_energy_with_fermi_level_in_mid_gap_eV": 2.83, "growth_for_these_energies": {"favours_the_defect": "most", "chemical_potentials_from_elements_at_0_K_eV": {"Re": -0.71, "Si": -5.08}, "in_equilibrium_with": ["solid ReO₂ from the Materials Project", "solid ZrO₂ from the Materials Project"]}, "unpaired_electrons": {"+3": 0, "+2": 1, "+1": 2, "0": 3, "-1": null, "-3": 2, "-5": 0}, "capture_of_a_carrier": {"charge_before": 0, "captures": "hole", "zero_phonon_line_eV": 3.8, "relaxation_energy_eV": 1.07, "mean_phonon_energy_meV": 82, "huang_rhys_factor": 13.0, "classical_barrier_to_nonradiative_capture_eV": 1.75, "emission_peak_if_radiative_eV": 2.73, "emission_width_at_300_K_eV": 0.73}}, "bader_charges": {"method": "Bader's partition of r²SCAN's density in our DFT code, on VASP's structures and spins, in units of e. They are usually much smaller than formal charges.", "by_the_cell's_charge": {"+3": {"guest": 2.99, "atom_that_it_replaces": 3.32, "nearest_neighbours": [{"element": "O", "count": 4, "mean_charge": -0.95, "in_the_perfect_crystal": -1.52}]}, "+2": {"guest": 2.71, "atom_that_it_replaces": 3.32, "nearest_neighbours": [{"element": "O", "count": 4, "mean_charge": -1.04, "in_the_perfect_crystal": -1.52}]}, "+1": {"guest": 2.43, "atom_that_it_replaces": 3.32, "nearest_neighbours": [{"element": "O", "count": 4, "mean_charge": -1.12, "in_the_perfect_crystal": -1.52}]}, "0": {"guest": 2.11, "atom_that_it_replaces": 3.32, "nearest_neighbours": [{"element": "O", "count": 4, "mean_charge": -1.18, "in_the_perfect_crystal": -1.52}]}, "−1": {"guest": 1.7, "atom_that_it_replaces": 3.32, "nearest_neighbours": [{"element": "O", "count": 4, "mean_charge": -1.21, "in_the_perfect_crystal": -1.52}]}, "−3": {"guest": 1.11, "atom_that_it_replaces": 3.32, "nearest_neighbours": [{"element": "O", "count": 4, "mean_charge": -1.23, "in_the_perfect_crystal": -1.52}]}, "−5": {"guest": 0.38, "atom_that_it_replaces": 3.32, "nearest_neighbours": [{"element": "Si", "count": 1, "mean_charge": 2.72, "in_the_perfect_crystal": 3.32}, {"element": "O", "count": 4, "mean_charge": -1.29, "in_the_perfect_crystal": -1.52}]}}}, "second_code": {"method": "Our DFT code repeated the stable states in r²SCAN as single points on VASP's structures and spins, with its own PAW files and its own energies of the elements. It then searched each for a lower electronic state, with the spin free and the atoms held. The structures, the band edges, any change in a larger supercell and any hydrogen-like estimate are taken from the first calculation, so those aren't checked.", "levels_above_valence_band": {"(+3/+2)": {"VASP_eV": 1.6, "dft_eV": 1.75, "difference_as_percent_of_the_gap": 2.2}, "(+2/+1)": {"VASP_eV": 2.47, "dft_eV": 2.62, "difference_as_percent_of_the_gap": 2.4}, "(+1/0)": {"VASP_eV": 3.8, "dft_eV": 3.9, "difference_as_percent_of_the_gap": 1.6}, "(0/−1)": {"VASP_eV": 5.01, "dft_eV": 5.09, "difference_as_percent_of_the_gap": 1.3}, "(−1/−3)": {"VASP_eV": 5.44, "dft_eV": 5.49, "difference_as_percent_of_the_gap": 0.7}, "(−3/−5)": {"VASP_eV": 5.83, "dft_eV": 5.86, "difference_as_percent_of_the_gap": 0.4}}, "formation_energy_from_the_elements_in_mid_gap": {"dft_eV": 7.2, "difference_as_percent": -6.2}, "search_by_charge": {"+3": "It found no state more than 0.05 eV lower.", "+2": "It found no state more than 0.05 eV lower.", "+1": "It found no state more than 0.05 eV lower.", "0": "It found no state more than 0.05 eV lower.", "−1": "It found no state more than 0.05 eV lower.", "−3": "It found no state more than 0.05 eV lower.", "−5": "It found no state more than 0.05 eV lower."}}, "g0w0": {"method": "Our DFT code ran G₀W₀ from r²SCAN, without spin–orbit coupling, on the host's own cell, with a k-mesh of 3×3×3, and on the defect's closed shells, with the supercell's 96 sites and one k-point. A closed shell's quasiparticle gives the level with the atoms held, and our own code corrects that for the cell's size, taking its charge as a point. VASP's energy of the relaxation that follows is added where an electron leaves, and subtracted where one arrives. A level that takes several electrons at once is the mean of its steps. These levels weren't converged in the cell's size or checked against measurements, and a d or f level can depend strongly on the functional from which G₀W₀ starts.", "host's_gap_eV": 7.19, "levels": {"(+3/+2)": {"r²SCAN's_level_as_percent_of_HSE06's_gap": 25, "G₀W₀'s_level_above_its_valence_band_eV": 1.68, "as_percent_of_its_gap": 23, "steps": [{"from_charge": 3, "to_charge": 2, "G₀W₀'s_level_with_the_atoms_held_eV": 2.75, "r²SCAN's_relaxation_energy_eV": 1.12, "change_in_a_larger_supercell_eV": 0.05}]}}}}, "HSE06": {"method": {"name": "HSE06 supercell at one k-point, with the atoms relaxed from where r²SCAN left them after a search in PBEsol, and also from where the other hybrid did, and corrected for its size, with r²SCAN's changes of energy in a larger supercell of 252 atoms", "program": "Our DFT code, after the semilocal runs in VASP 6.6.1, with our own scripts for the search, the relaxations and the size correction", "known_error": "As it's run here, against 33 measured levels of 4d and 5d metals on a site (21 in Si or Ge), this method was 0.12 eV off on average, or 10% of the gap (32% at worst), and mostly too high, where guessing mid-gap is 26% off. Any that it didn't find in the gap (6) count as at its edge. That passed our mark. The tests of the method as it's run here weren't blind: the calculation, and our rules for which values count, were refined after results on those cases had been seen, though nothing was fitted to them."}, "values": {"host_band_gap_eV": 6.46, "stable_charges": [3, 2, 1, 0, -1, -3, -5], "further_charges_may_be_stable": true, "transition_levels": [{"charges": "+3/+2", "above_valence_band_eV": 1.57, "below_conduction_band_eV": 4.89}, {"charges": "+2/+1", "above_valence_band_eV": 2.48, "below_conduction_band_eV": 3.98}, {"charges": "+1/0", "above_valence_band_eV": 3.73, "below_conduction_band_eV": 2.73}, {"charges": "0/-1", "above_valence_band_eV": 5.08, "below_conduction_band_eV": 1.38}, {"charges": "-1/-3", "above_valence_band_eV": 5.63, "below_conduction_band_eV": 0.83}, {"charges": "-3/-5", "above_valence_band_eV": 5.8, "below_conduction_band_eV": 0.65}], "capture_of_a_carrier": {"charge_before": 0, "captures": "hole", "zero_phonon_line_eV": 3.73, "relaxation_energy_eV": 1.15, "mean_phonon_energy_meV": 85, "huang_rhys_factor": 13.6, "classical_barrier_to_nonradiative_capture_eV": 1.45, "emission_peak_if_radiative_eV": 2.58, "emission_width_at_300_K_eV": 0.76}}}, "DD-RSH-CAM": {"method": {"name": "DD-RSH-CAM supercell at one k-point, with the atoms relaxed from where r²SCAN left them after a search in PBEsol, and also from where the other hybrid did, and corrected for its size, with r²SCAN's changes of energy in a larger supercell of 252 atoms", "program": "Our DFT code, after the semilocal runs in VASP 6.6.1, with our own scripts for the search, the relaxations and the size correction", "known_error": "As it's run here, against 31 measured levels of 4d and 5d metals on a site (21 in Si or Ge), this method was 0.17 eV off on average, or 13% of the gap (32% at worst), and mostly too high, where guessing mid-gap is 25% off. Any that it didn't find in the gap (6) count as at its edge. That passed our mark. It gave no value for 2 more. The tests of the method as it's run here weren't blind: the calculation, and our rules for which values count, were refined after results on those cases had been seen, though nothing was fitted to them."}, "values": {"host_band_gap_eV": 8.0, "stable_charges": [3, 2, 1, 0, -1, -3, -5], "further_charges_may_be_stable": true, "transition_levels": [{"charges": "+3/+2", "above_valence_band_eV": 2.34, "below_conduction_band_eV": 5.65}, {"charges": "+2/+1", "above_valence_band_eV": 3.11, "below_conduction_band_eV": 4.89}, {"charges": "+1/0", "above_valence_band_eV": 4.49, "below_conduction_band_eV": 3.51}, {"charges": "0/-1", "above_valence_band_eV": 6.11, "below_conduction_band_eV": 1.89}, {"charges": "-1/-3", "above_valence_band_eV": 6.82, "below_conduction_band_eV": 1.18}, {"charges": "-3/-5", "above_valence_band_eV": 6.95, "below_conduction_band_eV": 1.04}], "capture_of_a_carrier": {"charge_before": 0, "captures": "hole", "zero_phonon_line_eV": 4.49, "relaxation_energy_eV": 1.26, "mean_phonon_energy_meV": 87, "huang_rhys_factor": 14.6, "classical_barrier_to_nonradiative_capture_eV": 2.06, "emission_peak_if_radiative_eV": 3.22, "emission_width_at_300_K_eV": 0.81}}}}, "formation_energy_from_the_elements_in_mid_gap": {"about": "The guest comes from its element at 0 K, and any atom that it replaces returns to its own, so no compound limits their chemical potentials. The Fermi level is in the middle of HSE06's gap, and each method has its own lowest charge there. The elements have r²SCAN's structures and magnetic orders in each method, but for weak moments and moves worth under 0.05 eV, and any change that r²SCAN found in a larger supercell is added in each. Unless it's noted otherwise, the r²SCAN and rev-vdW-DF2 values are VASP's, shifted by our DFT code's difference from it on single points in r²SCAN. The HSE06 value comes from the same code and supercells as its levels, with no dispersion forces. The rev-vdW-DF2 value comes from single points in VASP on r²SCAN's structures and spins, at each charge within 0.5 eV of the lowest in r²SCAN. HSE06's and rev-vdW-DF2's formation energies haven't been checked against measurements. HSE06's value rests on elemental Re, and a hybrid is poorly suited to a metal with partly filled d bands. The shift of VASP's values is 0.47 eV downwards.", "r²SCAN": {"program": "VASP, shifted towards our DFT code", "charge": 1, "energy_eV": 7.2}, "HSE06": {"program": "our DFT code", "charge": 1, "energy_eV": 7.2, "by_charge_with_fermi_level_at_valence_band_top_eV": {"+3": -0.08, "+2": 1.49, "+1": 3.97, "0": 7.69, "−1": 12.78, "−3": 24.04, "−5": 35.65}}, "rev-vdW-DF2": {"program": "VASP, shifted towards our DFT code", "charge": 1, "energy_eV": 7.33}, "agreement": {"on_the_sign": "they agree", "spread_eV": 0.13, "spread_as_percent_of_the_mean_size": 2}}, "explaining_quantities": {"about": "These are for the first supercell, and the charges that came out stable, except those whose energy is only an estimate. Each functional relaxes from the last one's structure, and stops once it's predicted to gain under 8 meV more (16 in r²SCAN, after its first step), so distances may be a few hundredths of an Å off its own minimum, or still the last one's. One k-point can split bonds that should be equal, by as much as 6% for a soft centre in a narrow gap, and so a splitting of that size doesn't show a real distortion. A guest's move off its site may be false too. Orbitals are Kohn–Sham ones at the supercell's one k-point, which misses the band edges, and count from that functional's own valence-band top with no correction for the cell's charge, so they aren't transition levels. The nearest atoms needn't all be bonded.", "host_band_edges_on_r²SCAN's_structure_with_the_mean_potentials_aligned": {"r²SCAN": {"valence_band_top_eV": 0.0, "conduction_band_bottom_eV": 5.23}, "HSE06": {"valence_band_top_eV": -0.82, "conduction_band_bottom_eV": 5.63}}, "host_static_permittivity_in_r²SCAN_principal_values": [11.9, 12.6, 12.6], "r²SCAN": {"moments_and_shares": "within VASP's atomic spheres", "nearest_atoms_of_the_replaced_atom_Å": {"O": [1.62, 1.62, 1.62, 1.62]}, "by_charge": {"+3": {"nearest_atoms_Å": {"O": [1.72, 1.72, 1.72, 1.72]}, "guest_off_its_site_Å": 0.01, "largest_move_of_a_host_atom_Å": 0.3, "the_cell's_moment_μB": 0, "highest_filled_orbital": {"eV": -0.04, "percent_on_the_guest": 0}, "lowest_empty_orbital": {"eV": 1.61, "percent_on_the_guest": 58}}, "+2": {"nearest_atoms_Å": {"O": [1.77, 1.77, 1.76, 1.77]}, "guest_off_its_site_Å": 0.0, "largest_move_of_a_host_atom_Å": 0.23, "the_cell's_moment_μB": 1, "moment_on_the_guest_μB": 0.68, "highest_filled_orbital": {"eV": 1.05, "percent_on_the_guest": 58}, "lowest_empty_orbital": {"eV": 2.21, "percent_on_the_guest": 61}}, "+1": {"nearest_atoms_Å": {"O": [1.81, 1.81, 1.82, 1.82]}, "guest_off_its_site_Å": 0.01, "largest_move_of_a_host_atom_Å": 0.21, "the_cell's_moment_μB": 2, "moment_on_the_guest_μB": 1.43, "highest_filled_orbital": {"eV": 1.78, "percent_on_the_guest": 60}, "lowest_empty_orbital": {"eV": 3.36, "percent_on_the_guest": 66}}, "0": {"nearest_atoms_Å": {"O": [1.87, 1.87, 1.87, 1.87]}, "guest_off_its_site_Å": 0.0, "largest_move_of_a_host_atom_Å": 0.31, "the_cell's_moment_μB": 3, "moment_on_the_guest_μB": 2.25, "highest_filled_orbital": {"eV": 2.87, "percent_on_the_guest": 67}, "lowest_empty_orbital": {"eV": 4.17, "percent_on_the_guest": 72}}, "-1": {"is_settled": false, "nearest_atoms_Å": {"O": [1.9, 1.9, 1.9, 1.9]}, "guest_off_its_site_Å": 0.0, "largest_move_of_a_host_atom_Å": 0.41, "the_cell's_moment_μB": 2, "moment_on_the_guest_μB": 1.53, "highest_filled_orbital": {"eV": 3.81, "percent_on_the_guest": 77}, "lowest_empty_orbital": {"eV": 4.75, "percent_on_the_guest": 40}}, "-3": {"nearest_atoms_Å": {"O": [1.86, 2.0, 2.0, 2.13]}, "guest_off_its_site_Å": 0.65, "largest_move_of_a_host_atom_Å": 1.59, "the_cell's_moment_μB": 2, "moment_on_the_guest_μB": 1.51, "highest_filled_orbital": {"eV": 3.5, "percent_on_the_guest": 60}, "lowest_empty_orbital": {"eV": 4.81, "percent_on_the_guest": 56}}, "-5": {"nearest_atoms_Å": {"O": [1.98, 2.05, 2.1, 2.16], "Si": [2.31]}, "guest_off_its_site_Å": 0.62, "largest_move_of_a_host_atom_Å": 1.44, "the_cell's_moment_μB": 0, "highest_filled_orbital": {"eV": 3.36, "percent_on_the_guest": 71}, "lowest_empty_orbital": {"eV": 5.06, "percent_on_the_guest": 32}}}}, "HSE06": {"moments_and_shares": "Hirshfeld's and Voronoi's, in our DFT code", "nearest_atoms_of_the_replaced_atom_Å": {"O": [1.62, 1.62, 1.62, 1.62]}, "by_charge": {"+3": {"nearest_atoms_Å": {"O": [1.69, 1.69, 1.69, 1.69]}, "guest_off_its_site_Å": 0.01, "largest_move_of_a_host_atom_Å": 0.23, "the_cell's_moment_μB": 0, "highest_filled_orbital": {"eV": -0.03, "percent_on_the_guest": 0}, "lowest_empty_orbital": {"eV": 3.07, "percent_on_the_guest": 47}}, "+2": {"nearest_atoms_Å": {"O": [1.75, 1.75, 1.75, 1.74]}, "guest_off_its_site_Å": 0.0, "largest_move_of_a_host_atom_Å": 0.2, "the_cell's_moment_μB": 1, "moment_on_the_guest_μB": 0.65, "highest_filled_orbital": {"eV": 1.32, "percent_on_the_guest": 47}, "lowest_empty_orbital": {"eV": 3.71, "percent_on_the_guest": 48}}, "+1": {"nearest_atoms_Å": {"O": [1.79, 1.79, 1.8, 1.8]}, "guest_off_its_site_Å": 0.01, "largest_move_of_a_host_atom_Å": 0.2, "the_cell's_moment_μB": 2, "moment_on_the_guest_μB": 1.34, "highest_filled_orbital": {"eV": 1.98, "percent_on_the_guest": 50}, "lowest_empty_orbital": {"eV": 4.76, "percent_on_the_guest": 52}}, "0": {"nearest_atoms_Å": {"O": [1.86, 1.86, 1.86, 1.86]}, "guest_off_its_site_Å": 0.0, "largest_move_of_a_host_atom_Å": 0.3, "the_cell's_moment_μB": 3, "moment_on_the_guest_μB": 2.17, "highest_filled_orbital": {"eV": 3.01, "percent_on_the_guest": 55}, "lowest_empty_orbital": {"eV": 5.54, "percent_on_the_guest": 56}}, "-1": {"nearest_atoms_Å": {"O": [1.89, 1.89, 1.89, 1.89]}, "guest_off_its_site_Å": 0.0, "largest_move_of_a_host_atom_Å": 0.4, "the_cell's_moment_μB": 2, "moment_on_the_guest_μB": 1.48, "highest_filled_orbital": {"eV": 4.22, "percent_on_the_guest": 64}, "lowest_empty_orbital": {"eV": 6.1, "percent_on_the_guest": 23}}, "-3": {"nearest_atoms_Å": {"O": [1.84, 2.01, 2.02, 2.14]}, "guest_off_its_site_Å": 0.65, "largest_move_of_a_host_atom_Å": 1.58, "the_cell's_moment_μB": 2, "moment_on_the_guest_μB": 1.53, "highest_filled_orbital": {"eV": 3.84, "percent_on_the_guest": 49}, "lowest_empty_orbital": {"eV": 6.09, "percent_on_the_guest": 39}}, "-5": {"nearest_atoms_Å": {"O": [1.97, 2.04, 2.08, 2.15], "Si": [2.3]}, "guest_off_its_site_Å": 0.59, "largest_move_of_a_host_atom_Å": 1.43, "the_cell's_moment_μB": 0, "highest_filled_orbital": {"eV": 3.65, "percent_on_the_guest": 57}, "lowest_empty_orbital": {"eV": 6.22, "percent_on_the_guest": 26}}}}, "DD-RSH-CAM": {"moments_and_shares": "Hirshfeld's and Voronoi's, in our DFT code", "nearest_atoms_of_the_replaced_atom_Å": {"O": [1.62, 1.62, 1.62, 1.62]}, "by_charge": {"+3": {"nearest_atoms_Å": {"O": [1.69, 1.69, 1.69, 1.69]}, "guest_off_its_site_Å": 0.01, "largest_move_of_a_host_atom_Å": 0.22, "the_cell's_moment_μB": 0, "highest_filled_orbital": {"eV": -0.01, "percent_on_the_guest": 0}, "lowest_empty_orbital": {"eV": 4.51, "percent_on_the_guest": 47}}, "+2": {"nearest_atoms_Å": {"O": [1.73, 1.73, 1.73, 1.73]}, "guest_off_its_site_Å": 0.0, "largest_move_of_a_host_atom_Å": 0.18, "the_cell's_moment_μB": 1, "moment_on_the_guest_μB": 0.66, "highest_filled_orbital": {"eV": 1.33, "percent_on_the_guest": 46}, "lowest_empty_orbital": {"eV": 5.13, "percent_on_the_guest": 49}}, "+1": {"nearest_atoms_Å": {"O": [1.79, 1.79, 1.8, 1.8]}, "guest_off_its_site_Å": 0.01, "largest_move_of_a_host_atom_Å": 0.19, "the_cell's_moment_μB": 2, "moment_on_the_guest_μB": 1.38, "highest_filled_orbital": {"eV": 1.93, "percent_on_the_guest": 50}, "lowest_empty_orbital": {"eV": 6.25, "percent_on_the_guest": 53}}, "0": {"nearest_atoms_Å": {"O": [1.86, 1.86, 1.86, 1.86]}, "guest_off_its_site_Å": 0.0, "largest_move_of_a_host_atom_Å": 0.3, "the_cell's_moment_μB": 3, "moment_on_the_guest_μB": 2.23, "highest_filled_orbital": {"eV": 3.03, "percent_on_the_guest": 55}, "lowest_empty_orbital": {"eV": 7.17, "percent_on_the_guest": 55}}, "-1": {"nearest_atoms_Å": {"O": [1.9, 1.9, 1.9, 1.9]}, "guest_off_its_site_Å": 0.0, "largest_move_of_a_host_atom_Å": 0.39, "the_cell's_moment_μB": 2, "moment_on_the_guest_μB": 1.55, "highest_filled_orbital": {"eV": 4.59, "percent_on_the_guest": 65}, "lowest_empty_orbital": {"eV": 7.68, "percent_on_the_guest": 21}}, "-3": {"nearest_atoms_Å": {"O": [1.83, 2.01, 2.01, 2.14]}, "guest_off_its_site_Å": 0.63, "largest_move_of_a_host_atom_Å": 1.55, "the_cell's_moment_μB": 2, "moment_on_the_guest_μB": 1.63, "highest_filled_orbital": {"eV": 4.36, "percent_on_the_guest": 49}, "lowest_empty_orbital": {"eV": 7.73, "percent_on_the_guest": 30}}, "-5": {"nearest_atoms_Å": {"O": [1.95, 2.02, 2.07, 2.14], "Si": [2.3]}, "guest_off_its_site_Å": 0.52, "largest_move_of_a_host_atom_Å": 1.41, "the_cell's_moment_μB": 0, "highest_filled_orbital": {"eV": 4.06, "percent_on_the_guest": 60}, "lowest_empty_orbital": {"eV": 7.72, "percent_on_the_guest": 26}}}}}, "structure": {"host": {"relaxed_in": "r²SCAN", "relaxed_by": "our DFT code", "origin_choice": 2, "cell": {"a": 6.623, "c": 5.988}, "sites": [["Zr", "4a", 0, 0.75, 0.125], ["Si", "4b", 0, 0.25, 0.375], ["O", "16h", 0, 0.066, 0.1958]], "starting_structure": "a measured one from the Crystallography Open Database"}, "defect_in_r²SCAN": {"supercell_vectors_Å": [[6.623, -6.623, 5.988], [6.623, 6.623, 5.988], [-6.623, -6.623, 5.988]], "the_16_nearest_atoms_from_the_guest_by_charge_Å": {"+3": [["O", -0.15, 1.34, -1.07], ["O", -0.14, -1.34, -1.07], ["O", 1.36, 0.0, 1.06], ["O", -1.29, -0.01, 1.14], ["O", 1.9, 0.0, -2.33], ["Zr", -0.03, 0.0, -3.16], ["Zr", 0.01, 0.0, 3.19], ["O", 0.0, 2.01, 2.51], ["O", 0.01, -2.01, 2.51], ["O", -2.05, 0.0, -2.53], ["O", -3.28, 1.21, -0.4], ["O", 1.21, 3.28, 0.42], ["O", 1.21, -3.28, 0.42], ["O", -3.28, -1.21, -0.4], ["O", -1.22, -3.32, 0.43], ["O", -1.22, 3.32, 0.43]], "+2": [["O", -1.3, 0.17, 1.18], ["O", -0.18, 1.3, -1.18], ["O", 1.3, -0.18, 1.18], ["O", 0.17, -1.3, -1.18], ["Zr", 0.0, 0.0, -3.14], ["Zr", 0.0, 0.0, 3.14], ["O", 2.05, 0.04, -2.55], ["O", 0.04, 2.05, 2.55], ["O", -0.05, -2.05, 2.55], ["O", -2.05, -0.05, -2.55], ["O", 1.2, 3.26, 0.4], ["O", 3.27, 1.2, -0.4], ["O", -3.27, -1.21, -0.4], ["O", -1.2, -3.27, 0.4], ["O", -3.3, 1.22, -0.43], ["O", 1.22, -3.3, 0.43]], "+1": [["O", -1.3, 0.0, 1.26], ["O", 1.3, 0.0, 1.26], ["O", 0.0, -1.29, -1.28], ["O", 0.0, 1.29, -1.28], ["Zr", 0.0, 0.0, 3.11], ["Zr", 0.0, 0.0, -3.12], ["O", 0.0, 2.07, 2.56], ["O", 0.0, -2.08, 2.56], ["O", -2.08, 0.0, -2.58], ["O", 2.08, 0.0, -2.58], ["O", 1.21, 3.27, 0.4], ["O", -1.21, -3.27, 0.4], ["O", 1.21, -3.27, 0.4], ["O", -1.21, 3.27, 0.4], ["O", 3.27, 1.21, -0.42], ["O", -3.28, -1.21, -0.42]], "0": [["O", 0.0, -1.26, -1.38], ["O", -1.26, 0.0, 1.38], ["O", 0.0, 1.26, -1.38], ["O", 1.26, 0.0, 1.38], ["Zr", 0.0, 0.0, 3.12], ["Zr", 0.0, 0.0, -3.12], ["O", 0.0, 2.1, 2.61], ["O", -2.11, 0.0, -2.61], ["O", 2.11, 0.0, -2.61], ["O", 0.0, -2.11, 2.61], ["O", 3.25, 1.21, -0.41], ["O", 1.21, 3.25, 0.41], ["O", -3.25, -1.21, -0.41], ["O", -1.21, -3.25, 0.41], ["O", -1.21, 3.25, 0.41], ["O", -3.25, 1.21, -0.41]], "-1, not settled": [["O", 0.22, -1.25, -1.41], ["O", -1.25, 0.21, 1.41], ["O", -0.22, 1.25, -1.41], ["O", 1.25, -0.23, 1.41], ["Zr", 0.0, 0.0, 3.1], ["Zr", 0.0, 0.0, -3.1], ["O", 0.07, 2.12, 2.63], ["O", 2.13, 0.07, -2.63], ["O", -2.13, -0.08, -2.63], ["O", -0.07, -2.13, 2.63], ["O", 3.27, 1.21, -0.4], ["O", 1.21, 3.26, 0.4], ["O", -1.21, -3.27, 0.4], ["O", -3.27, -1.21, -0.4], ["O", -1.22, 3.26, 0.43], ["O", -3.27, 1.22, -0.43]], "-3": [["O", -1.44, 1.18, 0.03], ["O", 0.55, -1.29, -1.43], ["O", 1.81, -0.16, 0.84], ["O", 0.64, 1.29, -1.57], ["Zr", 0.62, -0.07, 2.63], ["Zr", -2.65, -0.02, 1.16], ["O", 0.54, 2.08, 2.21], ["O", -2.81, -1.23, -0.8], ["O", 0.51, -2.18, 2.29], ["Zr", 0.53, 0.01, -3.24], ["O", -1.62, 0.04, -2.87], ["O", -1.53, -0.01, 3.06], ["O", -0.68, -3.37, 0.1], ["Si", -2.92, -0.01, -1.87], ["Si", 0.57, 3.31, 1.14], ["O", -0.63, 3.5, 0.07]], "-5": [["O", -0.41, 1.1, -1.6], ["O", -1.81, -0.39, 0.88], ["O", 0.48, -1.56, 1.31], ["O", -0.43, -1.45, -1.53], ["Si", -0.37, 2.11, 0.85], ["Zr", 2.35, -0.32, 1.15], ["O", 2.48, 0.93, -0.74], ["Zr", -0.6, -0.28, 2.69], ["O", -0.67, 1.95, 2.44], ["O", 0.72, 3.16, 0.14], ["O", 2.82, -1.52, -0.77], ["Si", 2.76, -0.27, -1.8], ["Zr", -0.51, -0.23, -3.26], ["O", -1.69, 2.86, 0.07], ["O", 1.61, -0.31, -2.94], ["Si", -0.42, -3.18, 1.26]]}}}, "notes": {"on all the methods": ["Charges from +3 to −5 were calculated, in a supercell of 96 atoms whose images lie 11.1 Å apart. There, at one mean-value k-point, away from Γ, VASP relaxed 140 defect structures with PBEsol, and then, with r²SCAN, the best at each charge that the defect held. A relaxation stops, often at its first step in the second functional, once it is predicted to gain under 4 meV more in the first or 8 meV in the second (16 after its first step), and that gain is counted. One that runs out of steps may have up to 50 meV left. The size correction (after Kumagai and Oba) uses a static permittivity of 11.9 to 12.6 by axis. Of the structures in PBEsol, 76 began from random distortions, at charges of +3, +2, +1, 0, −1, −2, −3, −4 and −5. Where PBEsol left other forms near the best there, the lowest few were relaxed in r²SCAN too. Last, twelve in PBEsol began from the best structure of a nearby charge. That stage, with its finds carried to nearby charges, lowered the first supercell's own state by 0.35 eV at −2 and 0.57 eV at −3. Since the first supercell's size can decide between close structures, three more of them, at charges of +3 and −5, were relaxed in r²SCAN in a larger one too. No clearly lower state came of that.", "Only the nearest neighbours are listed, so longer bonds may be left out.", "Every value leaves out spin–orbit coupling, which in r²SCAN hardly changes the host's gap. It is strong in the 5d shell of Re, so any level or spin that involves that shell is less sure.", "The host was relaxed with its symmetry kept. On a coarser k-mesh that both codes took, VASP's gap with the supercell's PAW files differs from our DFT code's in HSE06 by +0.007 eV (+0.1%), and in DD-RSH-CAM by +0.024 eV (+0.3%).", "DD-RSH-CAM's share of exact exchange comes from the electronic permittivity in r²SCAN, and wasn't made self-consistent. Fitted to the screening in the random-phase approximation on r²SCAN's bands, its inverse range is 1.47 Å⁻¹.", "The search can still miss a lower structure. In 91 settled defects of a random sample, twelve further random starting structures at each charge that they held lowered the least energy at some Fermi level by over 0.1 eV in 11, in r²SCAN's first supercell. The median of those falls was 0.4 eV (17% of the gap), and the largest 1.9 eV. Counting unstable charges too, 27 of 424 states fell by over 0.1 eV. This record's values include no such further random structures.", "At a charge of −2, the stage with random starts replaced the search's earlier state, for a gain of under 0.5 eV. That earlier state didn't go on to any larger supercell or hybrid, where it could be the lower. ", "To scale any error here, 0.1 eV is 1.6% of this crystal's gap in HSE06. The tests and other runs of ours that the methods' notes cite mostly used earlier builds of the programs."], "on r²SCAN": ["Aligned by the mean electrostatic potential, HSE06's valence-band top lies 0.82 eV below r²SCAN's, and its conduction-band bottom 0.40 eV above r²SCAN's, whose gap is 5.23 eV with the supercell's settings. Unless it is said below, a deep level stays put while those edges move, so its depth changes by that edge's shift.", "With r²SCAN, VASP also relaxed the states that are stable or nearly so in a larger supercell, of 252 atoms whose images lie 14.5 Å apart, and corrected them likewise. That changed their energies by −0.14 eV at +3, −0.09 eV at +2, −0.08 eV at +1, −0.06 eV at 0, −0.03 eV at −1, +0.02 eV at −2, +0.07 eV at −3, +0.02 eV at −4 and +0.10 eV at −5. The results include those changes, while the structures and the relaxation that follows a capture are the first cell's. Any other charge takes the change of the nearest one that was repeated. Counting from the valence-band top, the first cell alone gave (+3/+2) at 1.55 eV; (+2/+1) at 2.46 eV; (+1/0) at 3.79 eV; (0/−1) at 4.97 eV; (−1/−3) at 5.39 eV; (−3/−5) at 5.82 eV.", "The level (−1/−3) takes more than one electron at once (negative U), and there the charge −2 lies 0.11 eV higher. The level (−3/−5) takes more than one electron at once (negative U), and there the charge −4 lies 0.11 eV higher.", "At a charge of +3, it has 4 O at 1.72 Å, where Si had 4 O at 1.62 Å. At a charge of +2, with one unpaired electron and 73% of the atoms' spin on one Re, it has 4 O at 1.77 Å, where Si had 4 O at 1.62 Å. At a charge of +1, with two unpaired electrons and 75% of the atoms' spin on one Re, it has 4 O at 1.81 Å, where Si had 4 O at 1.62 Å. At a charge of 0, with three unpaired electrons and 81% of the atoms' spin on one Re, it has 4 O at 1.87 Å, where Si had 4 O at 1.62 Å. At a charge of −1, with two unpaired electrons and 83% of the atoms' spin on one Re, it has 4 O at 1.90 Å, where Si had 4 O at 1.62 Å.", "At a charge of 0 the defect can capture a hole from the valence-band top, which frees 3.80 eV. The atoms then move, by 1.7 amu^½ Å in mass-weighted distance, and give 1.07 eV to phonons, so the emission peaks at 2.73 eV. Of that relaxation, 0.33 eV is the correction for the cell's size, mostly for the ions' polarisation beyond it. The motion and its forces are only those within the cell. By the forces that set off that motion, the phonons' mean energy is 82 meV, and so the Huang–Rhys factor is 13. That makes the band 0.70 eV wide at half its height in the cold, and 0.73 eV at 300 K. The two states' parabolas cross 1.7 eV up, which is the classical barrier to capture without light. Any error in HSE06's gap passes into these energies. Stiff modes rule the phonons' mean energy, so the Huang–Rhys factor is a lower bound. This isn't the light of a transition within Re's own d or f shells, which wasn't calculated. The hole is taken from its band's edge, though by this method it first traps itself in this crystal, by 0.32 eV, which would lower the zero-phonon line by as much. In our tests of an earlier version of this method in GaN, emission peaks were 0.15 to 0.9 eV too low, or 4 to 26% of its gap.", "Where Re has a partly filled d or f shell, its levels are less sure, since r²SCAN misplaces such a shell. The spin isn't settled, since in the first supercell, with four unpaired electrons the charge of −1 lies only about 0.13 eV higher than with two. At a charge of −5 the correction for the cell's size is 3.0 eV. It takes the charge as a point, and hasn't been tested here at so high a charge, so what rests on that state is less sure than usual. The search stops at a charge of −5, though the defect may have room for more electrons. So a level may be missing, and the formation energy too high where the Fermi level is high.", "O₂ is taken as no richer than at 1000 K and 1 bar, and all else is at 0 K. With the Fermi level less than 1.49 eV above the valence-band top, or less than 0.26 eV below the conduction-band bottom, its energy is below zero, so it would form until it had pushed the Fermi level back.", "The size correction reaches 3.0 eV in the first supercell, so the energy at a charge of −4 and −5 is less sure. By this method, the last electron at a charge of −5 is bound hardly more deeply, if at all, than one that traps itself in the perfect crystal, which gains 0.57 eV with its self-interaction avoided. So it may belong or pass to the host, and that charge may not be stable. Its structure at a charge of −3 and −5 isn't described here, and may differ by bonds that are broken or made. HSE06 often makes so wide a gap too narrow, by a few tenths of an eV or, in the widest, by over 2 eV, so levels may lie further from one edge or both than is given, and one just inside the true gap may be missed. The edges' error also passes into the formation energies of charged states, and of those with a shallow or localised carrier.", "The chemical potentials rest on energies at 0 K in r²SCAN, by our DFT code, of the elements, the host and any competing phases, each relaxed within its symmetry and searched for lower magnetic states in small cells. Those phases were picked from lists of known and predicted crystals by earlier calculations and learned potentials' estimates, so one may have been missed. Unmeasured cells that seem to be only the host with a little of the guest weren't counted.", "The formation energy depends only on the difference between the two chemical potentials, and other pairs may give the same."], "on HSE06": ["Our DFT code then relaxed the perfect cell and 13 of the defect's structures in HSE06, on the same lattice. The perfect cell's atoms moved by up to 0.01 Å, which gained 0.01 eV, and the defect's structures were given the same moves beforehand. The valence-band top and the gap of 6.46 eV are HSE06's by our DFT code for the crystal's own cell, whose atoms were relaxed likewise, but on a k-mesh and with its symmetry kept. That widened the gap by 0.01 eV.", "At each structure's end our DFT code searched for a lower electronic state, with the net spin free. The atoms were held in that search, so it can miss a state that is lower only once they have moved. For the states that count it found none more than 0.03 eV lower.", "At a charge of −2 the defect was also relaxed from the structure and spin that it has in DD-RSH-CAM, which gave no clearly lower state that it holds tightly.", "With r²SCAN, VASP also relaxed the states that are stable or nearly so in a larger supercell, of 252 atoms whose images lie 14.5 Å apart, and corrected them likewise. That changed their energies by −0.14 eV at +3, −0.09 eV at +2, −0.08 eV at +1, −0.06 eV at 0, −0.03 eV at −1, +0.02 eV at −2, +0.07 eV at −3, +0.02 eV at −4 and +0.10 eV at −5. HSE06 wasn't run in that cell, and its energies at those charges are given the same changes. Any other charge takes the change of the nearest one that was repeated.", "As the Fermi level rises through the gap, the defect's charge goes from +3 to +2, then +1, then 0, then −1, then −3, then −5. (+3/+2) lies 1.57 eV above the valence-band top and 4.89 eV below the conduction-band bottom. (+2/+1) lies 2.48 eV above the valence-band top and 3.98 eV below the conduction-band bottom. (+1/0) lies 3.73 eV above the valence-band top and 2.73 eV below the conduction-band bottom. (0/−1) lies 5.08 eV above the valence-band top and 1.38 eV below the conduction-band bottom. (−1/−3) lies 5.63 eV above the valence-band top and 0.83 eV below the conduction-band bottom. It takes more than one electron at once (negative U), and there the charge −2 lies 0.25 eV higher. (−3/−5) lies 5.80 eV above the valence-band top and 0.65 eV below the conduction-band bottom. It takes more than one electron at once, but there the charge −4 lies 0.05 eV higher, so near that a negative U isn't shown.", "Counting from the valence-band top, the study from r²SCAN's energies, in HSE06's gap of 6.45 eV on r²SCAN's structure, has (+3/+2) at 1.60 eV; (+2/+1) at 2.47 eV; (+1/0) at 3.80 eV; (0/−1) at 5.01 eV; (−1/−3) at 5.44 eV; (−3/−5) at 5.83 eV.", "At a charge of +3, it has 4 O at 1.69 Å, where Si had 4 O at 1.62 Å. At a charge of +2, with one unpaired electron and 65% of the atoms' spin on one Re, it has 4 O at 1.75 Å, where Si had 4 O at 1.62 Å. At a charge of +1, with two unpaired electrons and 67% of the atoms' spin on one Re, it has 4 O at 1.80 Å, where Si had 4 O at 1.62 Å. At a charge of 0, with three unpaired electrons and 72% of the atoms' spin on one Re, it has 4 O at 1.86 Å, where Si had 4 O at 1.62 Å. At a charge of −1, with two unpaired electrons and 74% of the atoms' spin on one Re, it has 4 O at 1.89 Å, where Si had 4 O at 1.62 Å.", "The defect's own relaxation in HSE06 gained 0.10 eV at +3, 0.06 eV at +2, 0.03 eV at +1, 0.02 eV at 0, 0.01 eV at −1, 0.04 eV at −2, 0.03 eV at −3, 0.04 eV at −4 and 0.05 eV at −5.", "At a charge of 0 the defect can capture a hole from the valence-band top, which frees 3.73 eV. The atoms then move, by 1.7 amu^½ Å in mass-weighted distance, and give 1.15 eV to phonons, so the emission peaks at 2.58 eV. Of that relaxation, 0.35 eV is the correction for the cell's size, mostly for the ions' polarisation beyond it. The motion and its forces are only those within the cell. By the forces that set off that motion, the phonons' mean energy is 85 meV, and so the Huang–Rhys factor is 14. That makes the band 0.73 eV wide at half its height in the cold, and 0.76 eV at 300 K. The two states' parabolas cross 1.4 eV up, which is the classical barrier to capture without light. Any error in HSE06's gap passes into these energies. Stiff modes rule the phonons' mean energy, so the Huang–Rhys factor is a lower bound. This isn't the light of a transition within Re's own d or f shells, which wasn't calculated. This hybrid's light, as it's calculated here, wasn't checked against measurement.", "Where Re has a partly filled d or f shell, its levels are less sure, since its starting structures and spins come from semilocal functionals, and a hybrid too can misplace such a shell. At a charge of −5 the correction for the cell's size is 2.9 eV. It takes the charge as a point, and hasn't been tested here at so high a charge, so what rests on that state is less sure than usual. The search stops at a charge of −5, though the defect may have room for more electrons. So a level may be missing where the Fermi level is high.", "In the study in r²SCAN, the last electron at a charge of −5 is bound hardly more deeply, if at all, than one that traps itself in the perfect crystal, which gains 0.57 eV with its self-interaction avoided. So it may belong or pass to the host, and that charge may not be stable. HSE06 often makes so wide a gap too narrow, by a few tenths of an eV or, in the widest, by over 2 eV, so levels may lie further from one edge or both than is given, and one just inside the true gap may be missed."], "on DD-RSH-CAM": ["Our DFT code then relaxed the perfect cell and 13 of the defect's structures in DD-RSH-CAM, on the same lattice. The perfect cell's atoms moved by up to 0.01 Å, which gained 0.12 eV, and the defect's structures were given the same moves beforehand. The valence-band top and the gap of 8.00 eV are DD-RSH-CAM's by our DFT code for the crystal's own cell, whose atoms were relaxed likewise, but on a k-mesh and with its symmetry kept. That narrowed the gap by 0.01 eV. DD-RSH-CAM's share of exact exchange falls from 100% at short range to 26% at long range, which is the inverse of the crystal's electronic permittivity, and is half way between at 0.3 Å. Where a band edge is made of d levels whose shell isn't full, DD-RSH-CAM's gap can be far too wide: by 1 to 3 eV in the monoxides from MnO to NiO (Liu et al., 2020, J. Phys.: Condens. Matter 32, 015502). In our tests it is 0.7 eV too wide in TiO₂, whose shell is empty, and in LiCoO₂, whose cobalt has no moment, it is 6.5 eV where HSE06 gives 4.2.", "At each structure's end our DFT code searched for a lower electronic state, with the net spin free. The atoms were held in that search, so it can miss a state that is lower only once they have moved. For the states that count it found none more than 0.03 eV lower.", "At a charge of −2 the defect was also relaxed from the structure and spin that it has in HSE06, which gave no clearly lower state that it holds tightly.", "With r²SCAN, VASP also relaxed the states that are stable or nearly so in a larger supercell, of 252 atoms whose images lie 14.5 Å apart, and corrected them likewise. That changed their energies by −0.14 eV at +3, −0.09 eV at +2, −0.08 eV at +1, −0.06 eV at 0, −0.03 eV at −1, +0.02 eV at −2, +0.07 eV at −3, +0.02 eV at −4 and +0.10 eV at −5. DD-RSH-CAM wasn't run in that cell, and its energies at those charges are given the same changes. Any other charge takes the change of the nearest one that was repeated.", "As the Fermi level rises through the gap, the defect's charge goes from +3 to +2, then +1, then 0, then −1, then −3, then −5. (+3/+2) lies 2.34 eV above the valence-band top and 5.65 eV below the conduction-band bottom. (+2/+1) lies 3.11 eV above the valence-band top and 4.89 eV below the conduction-band bottom. (+1/0) lies 4.49 eV above the valence-band top and 3.51 eV below the conduction-band bottom. (0/−1) lies 6.11 eV above the valence-band top and 1.89 eV below the conduction-band bottom. (−1/−3) lies 6.82 eV above the valence-band top and 1.18 eV below the conduction-band bottom. It takes more than one electron at once (negative U), and there the charge −2 lies 0.38 eV higher. (−3/−5) lies 6.95 eV above the valence-band top and 1.04 eV below the conduction-band bottom. It takes more than one electron at once (negative U), and there the charge −4 lies 0.14 eV higher.", "Counting from the valence-band top, the study from r²SCAN's energies, in HSE06's gap of 6.4 eV, has (+3/+2) at 1.60 eV; (+2/+1) at 2.47 eV; (+1/0) at 3.80 eV; (0/−1) at 5.01 eV; (−1/−3) at 5.44 eV; (−3/−5) at 5.83 eV. That puts (+3/+2) 4.85 eV, (+2/+1) 3.98 eV, (+1/0) 2.65 eV, (0/−1) 1.44 eV, (−1/−3) 1.01 eV and (−3/−5) 0.62 eV below HSE06's conduction-band bottom.", "At a charge of +3, it has 4 O at 1.69 Å, where Si had 4 O at 1.62 Å. At a charge of +2, with one unpaired electron and 66% of the atoms' spin on one Re, it has 4 O at 1.73 Å, where Si had 4 O at 1.62 Å. At a charge of +1, with two unpaired electrons and 69% of the atoms' spin on one Re, it has 4 O at 1.79 Å, where Si had 4 O at 1.62 Å. At a charge of 0, with three unpaired electrons and 75% of the atoms' spin on one Re, it has 4 O at 1.86 Å, where Si had 4 O at 1.62 Å. At a charge of −1, with two unpaired electrons and 77% of the atoms' spin on one Re, it has 4 O at 1.90 Å, where Si had 4 O at 1.62 Å.", "The defect's own relaxation in DD-RSH-CAM gained 0.18 eV at +3, 0.09 eV at +2, 0.04 eV at +1, 0.02 eV at 0, 0.04 eV at −1, 0.16 eV at −2, 0.10 eV at −3, 0.13 eV at −4 and 0.18 eV at −5.", "At a charge of 0 the defect can capture a hole from the valence-band top, which frees 4.49 eV. The atoms then move, by 1.7 amu^½ Å in mass-weighted distance, and give 1.26 eV to phonons, so the emission peaks at 3.22 eV. Of that relaxation, 0.36 eV is the correction for the cell's size, mostly for the ions' polarisation beyond it. The motion and its forces are only those within the cell. By the forces that set off that motion, the phonons' mean energy is 87 meV, and so the Huang–Rhys factor is 15. That makes the band 0.78 eV wide at half its height in the cold, and 0.81 eV at 300 K. The two states' parabolas cross 2.1 eV up, which is the classical barrier to capture without light. Any error in DD-RSH-CAM's gap passes into these energies. Stiff modes rule the phonons' mean energy, so the Huang–Rhys factor is a lower bound. This isn't the light of a transition within Re's own d or f shells, which wasn't calculated. This hybrid's light, as it's calculated here, wasn't checked against measurement.", "Where Re has a partly filled d or f shell, its levels are less sure, since its starting structures and spins come from semilocal functionals, and a hybrid too can misplace such a shell. At a charge of −5 the correction for the cell's size is 2.9 eV. It takes the charge as a point, and hasn't been tested here at so high a charge, so what rests on that state is less sure than usual. The search stops at a charge of −5, though the defect may have room for more electrons. So a level may be missing where the Fermi level is high.", "In the study in r²SCAN, the last electron at a charge of −5 is bound hardly more deeply, if at all, than one that traps itself in the perfect crystal, which gains 0.57 eV with its self-interaction avoided. So it may belong or pass to the host, and that charge may not be stable."]}, "run_times": ["HSE06 single point, with a search for lower states, in our DFT code, 2 runs (96 atoms): 385 to 491 s each on 8 vCPUs (AMD EPYC, Intel Xeon).", "HSE06 relaxation, with a search for lower states, in our DFT code, 14 runs (96 atoms): 219 to 4,125 s each on 8 vCPUs (AMD EPYC, Intel Xeon).", "HSE06 band edges of the host in our DFT code (12 atoms): 14 s on 16 vCPUs (AMD EPYC).", "HSE06 relaxation of the host's own cell in our DFT code (12 atoms): 37 s on 8 vCPUs (Intel Xeon).", "HSE06 band edges of the host in our DFT code (12 atoms): 145 s on 8 vCPUs (Intel Xeon).", "DD-RSH-CAM single point, with a search for lower states, in our DFT code, 2 runs (96 atoms): 680 to 704 s each on 8 vCPUs (AMD EPYC).", "DD-RSH-CAM relaxation, with a search for lower states, in our DFT code, 14 runs (96 atoms): 500 to 16,201 s each on 8 vCPUs (AMD EPYC, Intel Xeon).", "DD-RSH-CAM band edges of the host in our DFT code (12 atoms): 18 s on 16 vCPUs (AMD EPYC).", "DD-RSH-CAM relaxation of the host's own cell in our DFT code (12 atoms): 68 s on 8 vCPUs (AMD EPYC).", "DD-RSH-CAM band edges of the host in our DFT code (12 atoms): 216 s on 8 vCPUs (Intel Xeon).", "HSE06 single point of a reference in our DFT code, 2 runs (2 atoms): 11 to 48 s each on 8 vCPUs (AMD EPYC).", "r²SCAN single point, with a search for lower states, in our DFT code, 8 runs (96 atoms): 43 to 329 s each on 8 vCPUs (AMD EPYC, Intel Xeon).", "r²SCAN single point of a reference in our DFT code, 2 runs (2 atoms): 3 to 6 s each on 8 vCPUs (AMD EPYC).", "G₀W₀ of the host in our DFT code (12 atoms): 8 s on 16 vCPUs (AMD EPYC).", "G₀W₀ of a doped supercell in our DFT code (96 atoms): 221 s on 16 vCPUs (Intel Xeon)."]}